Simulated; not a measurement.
{"formula": "Er2S3", "space_group": "P2_1/m", "property": "relaxed structure and ground state", "method": {"name": "SCAN", "program": "VASP 6.6.1", "in_general": "The crystal is relaxed with density functional theory in VASP, a plane-wave PAW code, using SCAN, a meta-GGA functional, with spin. DFT starts from a learned potential's guess (PET-MAD or PET-OMat) where that lies near the starting structure, and from the starting structure too where the guess goes far. A few collinear magnetic orders are tried wherever a moment survives, and the relaxation keeps the starting symmetry unless such an order lowers it. All this is at 0 K, for perfectly ordered crystals, without zero-point energy, spin–orbit coupling, a Hubbard U or long-range dispersion forces. VASP gives the energies, forces and stresses, and our own optimiser moves the atoms and the cell, with the stress corrected for the finite cutoff.", "caveats": ["Holding 4f in the core can leave false steps in formation energy against La and Lu, which keep it in the valence. We haven't measured them in SCAN. A frozen 4f shell overstates the lanthanides' contraction. In our r²SCAN tests against measured cells, insulators' volumes were typically 2% too large with Pr or Nd and 1 to 2% too small with Dy to Tm, against 0.5% too large with Y, La or Lu.", "Our PAW files hold the 4f electrons of Er in the core, as those of a trivalent ion, so its 4f moments and levels are left out unless a method treats that shell by name."]}, "notes": ["Er is calculated as trivalent, with its 4f electrons held in the core, so their moment and levels are left out.", "Holding 4f in the core can leave false steps in formation energy against La and Lu, which keep it in the valence. We haven't measured them in SCAN. A frozen 4f shell overstates the lanthanides' contraction. In our r²SCAN tests against measured cells, insulators' volumes were typically 2% too large with Pr or Nd and 1 to 2% too small with Dy to Tm, against 0.5% too large with Y, La or Lu."], "values": {"volume_Å3_per_atom": 22.81, "density_g_per_cm3": 6.27, "formation_energy_eV_per_atom": -2.355, "band_gap_eV": 1.78, "least_direct_gap_eV": 1.78, "magnetic_order_without_4f_moments": "none"}, "structure": {"cell": {"a": 10.022, "b": 3.959, "c": 17.441, "beta": 98.56}, "sites": [["Er", "2e", 0.012, 0.25, 0.1003], ["Er", "2e", 0.3119, 0.25, 0.4802], ["Er", "2e", 0.3121, 0.25, 0.7796], ["Er", "2e", 0.3756, 0.25, 0.0701], ["Er", "2e", 0.6706, 0.25, 0.7181], ["Er", "2e", 0.9518, 0.25, 0.3852], ["S", "2e", 0.1332, 0.25, 0.9689], ["S", "2e", 0.1812, 0.25, 0.3194], ["S", "2e", 0.2296, 0.25, 0.6279], ["S", "2e", 0.4481, 0.25, 0.9246], ["S", "2e", 0.4927, 0.25, 0.232], ["S", "2e", 0.548, 0.25, 0.5762], ["S", "2e", 0.791, 0.25, 0.8676], ["S", "2e", 0.8618, 0.25, 0.2166], ["S", "2e", 0.8831, 0.25, 0.5314]], "relaxed_in": "SCAN", "starting_structure": "a measured one from the Crystallography Open Database", "before_relaxation": {"space_group": "P2_1/m", "cell": {"a": 10.072, "b": 3.976, "c": 17.389, "beta": 98.66}, "sites": [["Er", "2e", 0.0132, 0.25, 0.1014], ["Er", "2e", 0.311, 0.25, 0.4794], ["Er", "2e", 0.313, 0.25, 0.7796], ["Er", "2e", 0.3755, 0.25, 0.07], ["Er", "2e", 0.6705, 0.25, 0.7188], ["Er", "2e", 0.9508, 0.25, 0.3849], ["S", "2e", 0.1331, 0.25, 0.9685], ["S", "2e", 0.1795, 0.25, 0.3171], ["S", "2e", 0.2321, 0.25, 0.6269], ["S", "2e", 0.4474, 0.25, 0.9244], ["S", "2e", 0.4925, 0.25, 0.2323], ["S", "2e", 0.5481, 0.25, 0.5762], ["S", "2e", 0.7892, 0.25, 0.8688], ["S", "2e", 0.863, 0.25, 0.2176], ["S", "2e", 0.8847, 0.25, 0.5335]]}}, "measured": ["Measured at an unlisted temperature: a = 10.072 Å, b = 3.976 Å, c = 17.389 Å and β = 98.66° (Journal of Alloys and Compounds 323, 91, 2001; COD 1526828). The relaxed volume is 0.6% smaller. In the measured cell, the relaxed fractional coordinates put every atom within 0.05 Å of its measured place."], "notes_on_the_results": {"notes": ["Relaxed Er₂S₃: space group P2_1/m, 30 atoms in the primitive cell, 22.81 Å³ per atom, 6.27 g/cm³", "Neighbours: Er1 and Er3 have 6 S at 2.64 to 2.81 Å [ErS₆ octahedron, angles 77 to 108°]. Er2, Er4 and Er6 have 7 S at 2.65 to 2.95 Å. Er5 has 6 S at 2.59 to 2.79 Å [ErS₆ octahedron, angles 84 to 98°]. S1, S2 and S3 have 4 Er at 2.62 to 2.91 Å. S4 and S6 have 4 Er at 2.59 to 2.74 Å. S5 and S7 have 5 Er at 2.71 to 2.90 Å. S8 has 4 Er (2 at 2.64, 1 at 2.70 and 1 at 2.95 Å). S9 has 5 Er (1 at 2.74, 2 at 2.77 and 2 at 2.84 Å). The shortest Er–Er distance is 3.74 Å.", "Formation energy: −2.355 eV per atom, from hcp Er (space group P6_3/mmc, with weak ferromagnetic 5d moments in SCAN) and orthorhombic S₈ (space group Fddd).", "Magnetism: no moments survive from a start with parallel spins. Er's 4f moment is left out, since its 4f electrons are held in the core.", "Band gap (SCAN): 1.78 eV, direct, at Γ."]}, "run_times": {"this_calculation": ["The learned potential PET-OMat, first guess at the structure, which DFT may not use (30 atoms): 8 s on 4 vCPUs (Intel Xeon).", "VASP, SCAN single point (30 atoms, 8 k-points, spin-polarised, light settings): 12 min on 4 vCPUs (Intel Xeon).", "VASP, SCAN single point (30 atoms, 30 k-points): 6.0 min on 16 vCPUs (AMD EPYC).", "The learned potential PET-OMat, finite-difference Hessian to precondition DFT's relaxation (30 atoms): 10 s on 4 vCPUs (Intel Xeon).", "VASP, SCAN relaxation (30 atoms, 8 k-points, 7 steps): 17 min on 16 vCPUs (AMD EPYC).", "VASP, SCAN single point with band energies (30 atoms, 16 k-points, bands at 57 k-points): 25 min on 16 vCPUs (AMD EPYC).", "Together these used 14 vCPU-hours."]}}